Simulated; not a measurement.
{"formula": "InBi", "space_group": "P4/nmm", "property": "vacancy", "of": {"defect": "Bi vacancy", "charge": 0}, "method": {"name": "r²SCAN+rVV10 supercell, relaxed in a fixed cell", "program": "dft", "known_error": "In 25 pure metals the vacancy's energy was 0.3 eV from the measured one on average and up to 1.1 eV off; no alloy or metallic compound was checked, and of magnetic compounds only two oxides, whose O vacancies were 0.3 and 0.9 eV too high."}, "notes": ["It is in a supercell of 48 atoms that repeats every 9.7 Å.", "Its cell was run without spin, so no moment was looked for.", "In the compound the chemical potential of Bi is at most its element's, and wherever it is lower, the vacancy costs less by as much.", "The values leave out spin–orbit coupling.", "The remaining notes are on the crystal's structure and ground state.", "A real form can lie above another if it is made at high pressure or temperature. DFT can also misrank two forms, as r²SCAN puts rutile above anatase, and hcp Co above bcc."], "caution": "The crystal's structure or ground state is in some doubt; see the notes after the results.", "values": {"formation_energy_with_its_atom_put_in_its_element_eV": 1.12, "the_same_with_no_atom_moved_eV": 1.31, "element_as": "rhombohedral Bi (space group R-3m)", "change_of_net_moment_muB": null}, "structure": {"origin_choice": 2, "cell": {"a": 4.863, "c": 5.157}, "sites": [["In", "2a", 0.75, 0.25, 0], ["Bi", "2c", 0.25, 0.25, 0.3667]], "relaxed_in": "r²SCAN+rVV10", "starting_structure": "a measured one from the Crystallography Open Database"}, "ground_state": {"method": "r²SCAN+rVV10", "program": "dft", "energy_above_hull_meV_per_atom": 12, "magnetic_order": "none"}, "notes_on_the_results": {"notes": ["Relaxing moves the nearest atoms: 4 In by 0.22 Å inwards on average.", "A learned potential (PET-OMat) gave DFT its first guess, and found no other low minimum by pushing the atoms around this vacancy.", "The remaining notes are on the crystal's structure and ground state.", "Its cell's c ends 8% longer than in the measured structure from which it began, which is beyond the usual error.", "The crystal lies 12 meV per atom above another structure of this formula, one from the Materials Project in space group F-43m.", "Spin–orbit coupling takes the ground state's density of states at the Fermi level from 0.23 to 0.16 per eV per atom."]}, "run_times": {"this_property": ["The learned potential PET-OMat, relaxations of a supercell with a vacancy (47 atoms, 1 defect position): 24 s on 16 vCPUs (AMD EPYC).", "r²SCAN+rVV10 relaxation in a fixed cell, 2 runs (18 k-points): 40 s (48 atoms, 4 steps) and 41 s (47 atoms, 5 steps) on 16 vCPUs (AMD EPYC).", "r²SCAN+rVV10 single point, 2 runs (4 atoms): 6 s (6×6×6 k-mesh) and 11 s (1,200 k-points) on 4 vCPUs (AMD EPYC).", "r²SCAN+rVV10 single point, 2 runs (47 atoms): 25 s (18 k-points) and 68 s (100 k-points) on 16 vCPUs (AMD EPYC).", "Together these used 54 vCPU-minutes.", "Its runs, timed or not, include those on the perfect crystal, but not any shared ones behind its element's energy."]}}